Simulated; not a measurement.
{"formula": "SmRh3B", "space_group": "Pm-3m", "property": "surface energy and work function", "of": {"face": "(1 1 1)", "termination": "half a plane of B, with SmRh3 at 1.21 Å beneath it as cut"}, "method": {"name": "r²SCAN on a slab", "program": "our DFT code", "known_error": "In our r²SCAN tests on four faces of Fe and Ni, work functions were 0.25 to 1.0 eV too low, and Fe's mean surface energy matched measurement; other magnets' are untested."}, "notes": ["The slab was started in the crystal's magnetic order, and no other was tried at the face.", "The surface stress is rough: in our test on one face of a metal, it went from 0.8 to 1.9 N/m with the mesh and the thickness.", "The cut leaves half of one plane on each side, and a face that ends in a whole plane can have very different values.", "The cut breaks 19.6 Rh–Rh (2.97 Å), 19.6 Sm–Rh (2.97 Å) and 9.8 Rh–B (2.10 Å) bonds per nm², for the two new faces together.", "The slab is bare and stoichiometric. A learned potential (PET-OMat) chose its cut and starting positions, from which r²SCAN relaxed it. A reconstruction may have been missed, and no other thickness was tried.", "The remaining notes are on the crystal's structure and ground state.", "Sm is calculated as trivalent, with its 4f electrons held in the core, so their moment and levels are left out. Its PAW file is pslibrary's, regenerated with an added f projector that was set by agreement with VASP."], "caution": "The crystal's structure or ground state is in some doubt; see the notes after the results.", "structure": {"cell": {"a": 4.204}, "sites": [["Sm", "1a", 0, 0, 0], ["Rh", "3c", 0, 0.5, 0.5], ["B", "1b", 0.5, 0.5, 0.5]], "relaxed_in": "r²SCAN", "starting_structure": "a measured one from the Crystallography Open Database", "slab": {"atoms": 50, "thickness_A": 12.1, "surface_cell": {"a": 5.95, "b": 10.3, "gamma": 90.0}}}, "values": {"surface_energy_J_per_m2": 2.13, "work_function_eV": 4.37, "tensile_surface_stress_averaged_over_directions_N_per_m": 2.0, "outer_atoms_move_out_from_slab_middle_A": {"B": -0.2}}, "ground_state": {"method": "r²SCAN", "program": "our DFT code", "energy_above_hull_meV_per_atom": 0, "magnetic_order_without_4f_moments": "ferromagnetic", "kind_of_order_is_decided_in_this_method": false}, "notes_on_the_results": {"notes": ["Another cut of this face gives 2.12 J/m², as the mean of its two sides.", "The remaining notes are on the crystal's structure and ground state.", "The magnetic order is undecided, since the lowest states are too close to rank with confidence. DFT often gives a metal weak moments, outside its 4f shells, that the real one lacks, so this one's may not be real. In the real crystal, ordered 4f spins can induce such weak moments, and set their order."]}, "run_times": {"this_property": ["The learned potential PET-OMat, first guess at the structure, which DFT may not use (5 atoms): 7 s on 4 vCPUs (Intel Xeon).", "The learned potential PET-OMat, screening and relaxations of candidate slabs, 3 runs (at most 96 atoms): from 35 s (1 face) to 2.0 min (7 faces) on 16 vCPUs (AMD EPYC), summing to 3.2 min.", "Our DFT code, r²SCAN relaxation in a fixed cell, 6 runs (spin-polarised, cell with vacuum): from 26 s (15 atoms, 81 k-points, 5 steps) to 2.4 min (50 atoms, 28 k-points, 5 steps) on 16 vCPUs (AMD EPYC), summing to 9.1 min.", "Our DFT code, r²SCAN single point, 8 runs: from 20 s (10 atoms, 1,540 k-points) to 3.6 min (50 atoms, 60 k-points, spin-polarised, cell with vacuum) on 16 vCPUs (AMD EPYC), summing to 9.8 min.", "Our DFT code, r²SCAN single point, 3 runs (5 atoms, spin-polarised): from 32 s (2,704 k-points) to 90 s (2,860 k-points) on 4 vCPUs (AMD EPYC), summing to 3.4 min.", "Together these used 6.1 vCPU-hours.", "These runs were for 5 cuts of its faces together."]}}